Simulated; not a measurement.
{"formula": "Rb3Ce3CdS8", "space_group": "R-3m", "property": "band gap", "method": {"name": "HSE06, without phonons or spin–orbit coupling", "program": "dft", "known_error": "We have no test on such magnets, and in our tests on 44 magnetic insulators of 3d metals HSE06 missed the measured gap by 0.7 eV on average."}, "notes": ["Coordinates of k are in the reciprocal axes of the conventional cell.", "The remaining notes are on the crystal's structure and ground state.", "r²SCAN leaves the 4f electron of trivalent Ce at the Fermi level, which can make an insulator a metal. A partly filled 4f shell has several states in r²SCAN, and a calculation can end in one that is up to 0.1 eV per atom above the lowest.", "r²SCAN+rVV10 can give a metal moments that are too large, or that the real one lacks, and can choose the wrong order."], "caution": "The crystal's structure or ground state is in some doubt; see the notes after the results.", "values": {"band_gap_eV": 1.09, "gap_type": "direct", "valence_top_at": "zone-boundary point k = (0, 0, 1.5)", "conduction_bottom_at": "zone-boundary point k = (0, 0, 1.5)", "least_direct_gap_eV": 1.09, "sizes_of_the_largest_moments_within_atomic_spheres_μB": {"Ce": 0.97}}, "structure": {"cell": {"a": 8.145, "c": 23.014}, "sites": [["Rb", "9d", 0.5, 0, 0.5], ["Ce", "9e", 0.5, 0, 0], ["Cd", "3a", 0, 0, 0], ["S", "6c", 0, 0, 0.2677], ["S", "18h", 0.1648, 0.8352, 0.6033]], "relaxed_in": "r²SCAN+rVV10", "starting_structure": "a calculated one from the Alexandria database"}, "ground_state": {"method": "r²SCAN+rVV10", "program": "dft", "energy_above_hull_meV_per_atom": 59, "band_gap_eV": 0.0, "magnetic_order": "ferromagnetic", "kind_of_order_is_decided_in_this_method": false}, "notes_on_the_results": {"notes": ["Both edges belong to the majority spin.", "The valence bands are as high at the zone-boundary point k = (0.5, 0, 0.5), to within 0.01 eV.", "The structure was relaxed as a metal's, since r²SCAN+rVV10 leaves it no gap.", "The remaining notes are on the crystal's structure and ground state.", "The magnetic order is undecided, since the lowest states are too close to rank with confidence.", "The ground state's Fermi level lies less than 0.1 eV above a gap of about 0.7 eV, with 1 electron between them for every 15 atoms, and less than 0.1 eV below a gap of about 0.4 eV, with 2 holes between them for every 15 atoms."]}, "run_times": {"this_property": ["HSE06 single point with band energies, with its SCF unconverged, 2 runs (15 atoms, 50 k-points, bands at 3 k-points, spin-polarised): 89 s to 2.0 min each on 16 vCPUs.", "PBEsol+U single point, 2 runs (15 atoms, 9 k-points, spin-polarised): 16 to 26 s each on 4 vCPUs (AMD EPYC).", "PBEsol+U search for the lowest filling of the orbitals (15 atoms, 9 k-points, spin-polarised, light settings): 2.6 min on 4 vCPUs (Intel Xeon).", "HSE06 single point with band energies, 2 runs (15 atoms, 50 k-points, spin-polarised): 26 min (bands at 9 k-points) and 27 min (bands at 3 k-points) on 32 vCPUs (AMD EPYC).", "Together these used 29 vCPU-hours."]}}